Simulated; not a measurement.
{"formula": "SrPdCuAl", "space_group": "R3m", "property": "orbital make-up of the electronic states", "method": {"name": "r²SCAN, with Löwdin's projections of the states", "program": "our DFT code", "known_error": "In our tests on 61 crystals, our DFT code and VASP agreed within 0.05 eV on a centre and 1 point on a share nine times in ten, but another choice of orbitals often changes a share by 10 to 60% of itself, and typically moves a centre by 0.1 eV, or by 0.3 for an early metal's d and 0.7 for a metal's p."}, "notes": ["Our DFT code projects the states on free atoms' orbitals, made orthogonal by Löwdin's method, and our own script averages over energy, so counts and shares are approximate.", "A shell's centre is the mean energy of the middle 80% of its filled states, over all its element's atoms, and its marks are the means around their 10% and 90% points. Its count includes its share of the bonds, so a formally empty shell has one too.", "Energies are from the Fermi level, and states are counted down to −12 eV, or −17 for Al 3p. A shell may have gaps between its marks, so its centre is a mean and needn't be a level. Weight in a distant band can pull a mark far out, and the centre too.", "Densities of states are of both spins, and are converged to about 5%, except beside narrow peaks and in dips. Those at the Fermi level are averaged over about 0.1 eV, so beside a steep edge they take in its tail.", "The rest of the states lies in shells that aren't named, such as most elements' outer s, or in no orbital, as between the atoms. Most metals' empty p shells aren't projected on, so their neighbours' counts and shares take in part of that weight.", "The empty d shell of Sr is projected on for the shares, and not for the counts.", "The d shell of Sr is wide enough to take in part of the neighbours' states, so its weight at the Fermi level can be too high."], "values": {"filled_shells": {"Pd 4d": {"electrons_per_atom": 9.5, "centre_eV": -3.44, "lower_mark_eV": -4.8, "upper_mark_eV": -2.1}, "Cu 3d": {"electrons_per_atom": 9.8, "centre_eV": -3.1, "lower_mark_eV": -4.2, "upper_mark_eV": -2.3}, "Al 3p": {"electrons_per_atom": 2.7, "centre_eV": -2.58, "lower_mark_eV": -5.2, "upper_mark_eV": -0.3}}, "states_at_the_fermi_level_per_eV_per_atom": 0.47, "mean_states_per_eV_per_atom_in_ranges_from_the_fermi_level": {"−1.5 to 0 eV": 0.4, "−0.3 to 0 eV": 0.45, "0 to 0.3 eV": 0.48, "0 to 1.5 eV": 0.49}, "shares_at_the_fermi_level_percent": {"Al 3p": 44, "Sr 4d": 20, "Pd 4d": 10, "Cu 3d": 5, "the rest": 22}, "states_at_the_fermi_level_per_eV_per_atom_of_its_element": {"Sr 4d": 0.37, "Pd 4d": 0.19, "Cu 3d": 0.093, "Al 3p": 0.81}}, "structure": {"cell": {"a": 4.34, "c": 16.083}, "sites": [["Sr", "3a", 0, 0, 0], ["Pd", "3a", 0, 0, 0.1923], ["Cu", "3a", 0, 0, 0.8103], ["Al", "3a", 0, 0, 0.5045]], "relaxed_in": "r²SCAN", "starting_structure": "a calculated one from the Alexandria database"}, "ground_state": {"method": "r²SCAN", "program": "our DFT code", "energy_above_hull_meV_per_atom": 9, "magnetic_order": "none"}, "notes_on_the_results": {"notes": ["Within 1.5 eV of the Fermi level the density of states, per eV and atom and averaged over about 0.1 eV, is highest (0.64) at +1.20 eV. Within 1.5 eV of the Fermi level it is lowest (0.30) at −1.20 eV."]}, "run_times": {"this_property": ["Our DFT code, r²SCAN single point with density of states, 2 runs (4 atoms, 10×10×10 k-mesh, 18×18×18 k-mesh for the density of states): 18 to 20 s each on 16 vCPUs (AMD EPYC).", "Of these, the runs added for the analysis of the shells (methods run: r²SCAN) used 4.8 vCPU-minutes.", "Of these, the runs added for the analysis of the Fermi level (methods run: r²SCAN) used 5.3 vCPU-minutes.", "A calculation may also rest on runs that weren't added for it."]}}